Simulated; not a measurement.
{"formula": "MgNiGa6", "space_group": "R-3m", "property": "plasma frequency and Fermi velocity", "method": {"name": "r²SCAN", "program": "The DFT code and BoltzTraP2 26.3.1", "known_error": "In our tests on 28 metals, its plasma frequencies missed the measured ones by 13% in the median and were mostly too high, most of all in the magnets Fe and FeSn, at 1.7 and 2.6 times the measured."}, "notes": ["BoltzTraP2 interpolated the bands from 1183 irreducible k-points. The sums over the Fermi surface are at 300 K, without spin–orbit coupling. The plasma frequency is Drude's, unscreened. All electrons are taken to have one mean free path λ, which isn't calculated. Correlations that make electrons heavier are left out."], "values": {"plasma_frequency_eV": 5.62, "rms_fermi_velocity_1e5_m_per_s": 8.52, "resistivity_times_mean_free_path_1e-16_ohm_m2": 14.4, "lowest_plasma_frequency_eV": 5.53, "highest_plasma_frequency_eV": 5.66, "resistivity_times_mean_free_path_along_best_axis_1e-16_ohm_m2": 14.1, "resistivity_times_mean_free_path_along_worst_axis_1e-16_ohm_m2": 15.1}, "structure": {"cell": {"a": 8.452, "c": 6.883}, "sites": [["Mg", "3a", 0, 0, 0], ["Ni", "3b", 0, 0, 0.5], ["Ga", "18h", 0.1409, 0.8591, 0.6544]], "relaxed_in": "r²SCAN", "starting_structure": "a calculated one from the Alexandria database"}, "ground_state": {"method": "r²SCAN", "program": "dft", "energy_above_hull_meV_per_atom": 128, "magnetic_order": "none"}, "notes_on_the_results": {"notes": ["The plasma frequency is 5.66 eV in the ab plane and 5.53 along c, with a root mean square of 5.62. On their own k-mesh, these sums have 0.29 states per eV and atom at the Fermi level.", "The resistivity times λ is 14.1 × 10⁻¹⁶ Ω m² in the ab plane and 15.1 along c, with a harmonic mean of 14.4."]}, "run_times": {"this_property": ["r²SCAN single point with band energies (8 atoms, 325 k-points, bands at 72 k-points): 13 s on 4 vCPUs (AMD EPYC).", "r²SCAN single point with band energies, 6 runs (8 atoms, 325 k-points): from 9 s (bands at 189 k-points) to 21 s (bands at 1,183 k-points) on 16 vCPUs, summing to 82 s.", "BoltzTraP2, band interpolation and Boltzmann transport, 4 runs (8 atoms, 5 bands): from 10 s (462 irreducible k-points) to 17 s (1,183 irreducible k-points) on 4 vCPUs (Intel Xeon), summing to 51 s.", "Together these used 26 vCPU-minutes."]}}